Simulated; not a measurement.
{"formula": "Co2IrGa3", "space_group": "P4/mmm", "property": "Mössbauer parameters", "of": {"nucleus": "193Ir"}, "method": {"name": "r²SCAN", "program": "dft", "known_error": "These runs use the DFT code's usual PAW data, as the ground state did."}, "notes": ["The hyperfine field rests on the calculated magnetic order, leaves out its orbital and dipolar parts, which can be as large, and isn't given as a value. It has hardly been tested at this nucleus, and may be several times off.", "Spin–orbit coupling is left out, which can move the gradients at and beside Ir. In our tests it moved some heavy elements' by next to nothing, and Bi's in Bi₂Se₃ by over half.", "The gradients are those of the magnetic state, whose order, uneven filling of the orbitals or slight distortion can give a site a gradient or an asymmetry that the structure's symmetry forbids.", "The remaining notes are on the crystal's structure and ground state.", "r²SCAN puts the magnetic metals Cr, Fe and Co too low in energy beside many of their compounds, so one that has been made can seem unstable, most of all where that element is among its competing phases.", "r²SCAN can give a metal moments that are too large, or that the real one lacks, and can choose the wrong order."], "structure": {"cell": {"a": 2.944, "c": 8.591}, "sites": [["Co", "2g", 0, 0, 0.3399], ["Ir", "1a", 0, 0, 0], ["Ga", "1d", 0.5, 0.5, 0.5], ["Ga", "2h", 0.5, 0.5, 0.1827]], "relaxed_in": "r²SCAN", "starting_structure": "a calculated one from the Alexandria database"}, "values": {"sites": {"Ir": {"isomer_shift_mm_per_s": -1.06, "quadrupole_splitting_mm_per_s": 0.14, "contact_hyperfine_field_T": null}}}, "ground_state": {"method": "r²SCAN", "program": "dft", "energy_above_hull_meV_per_atom": 40, "magnetic_order": "antiferromagnetic"}, "notes_on_the_results": {"notes": ["The parameters are for atoms at rest. Velocities are for the γ ray of 73 keV. The splitting has the sign of eQVzz, for the ground level's tabulated quadrupole moment Q of +751 mb (Stone, IAEA, INDC(NDS)-0833, 2021).", "At Ir, a coarser mesh of k-points changes the quadrupole splitting by 0.04 mm/s.", "So its gradient, in 10²¹ V/m², isn't given as a value: Vzz = +0.93 along c (towards a neighbouring Co) and η = 0.", "At Ir the calculation gives a contact hyperfine field of zero.", "By Löwdin's projections in the DFT code, Ir's d orbitals hold 8.14 electrons, and dxy + dx²−y² − (dxz + dyz)/2 − dz² is −0.01, with z along the axis of Vzz. These counts move charge from anions to cations, so they compare only between sites with like neighbours, and to about 0.03 electron. A positive imbalance makes Vzz more positive, but uneven p orbitals, which aren't counted, often outweigh it.", "The isomer shift is against Ir metal, from the density at the nucleus by a straight line that is fitted to the measured shifts of 7 sites. So few sites make the known error itself unsure, and five of them are complex ions, which we calculated in salts of our own choice."]}, "run_times": {"this_property": ["r²SCAN single point with electric field gradients (6 atoms, 5,292 k-points, spin-polarised): 3.2 min on 4 vCPUs (Intel Xeon).", "r²SCAN single point with electric field gradients on a coarser k-mesh as a check (6 atoms, 2,420 k-points, spin-polarised): 68 s on 4 vCPUs (Intel Xeon).", "r²SCAN single point (6 atoms, 1,152 k-points, spin-polarised): 89 s on 4 vCPUs (AMD EPYC).", "Together these used 23 vCPU-minutes."]}}